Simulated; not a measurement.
{"formula": "Cs2Mo4O13", "space_group": "P-1", "property": "electric field gradients and quadrupole couplings", "method": {"name": "r²SCAN", "program": "dft", "known_error": "In our tests on 74 crystals, 83 quadrupole couplings of various elements lay typically 10% from the measured ones, and within 25% four times in five, though small ones can be far off."}, "notes": ["The gradients are for atoms at rest. Vzz is the tensor's principal value of largest size. A coupling is the size of eQVzz/h, for the isotope's tabulated quadrupole moment Q (Stone, IAEA, INDC(NDS)-0833, 2021). A site's number counts its element's sites in the structure's order.", "The remaining notes are on the crystal's structure and ground state.", "In a wide-gap oxide of Ti, V, Nb, Ta, Mo or W, the gap in r²SCAN is typically 0 to 15% below the measured edge of absorption, by our tests."], "caution": "Some of these results are doubtful; see the notes after them.", "values": {"sites": {"Cs1": {"Vzz_1e21_V_per_m2": -8.38, "asymmetry": 0.67, "isotope": "133Cs", "quadrupole_coupling_size_MHz": 0.695, "highest_NQR_line_MHz": 0.142}, "Cs2": {"Vzz_1e21_V_per_m2": -7.62, "asymmetry": 0.3, "isotope": "133Cs", "quadrupole_coupling_size_MHz": 0.632, "highest_NQR_line_MHz": 0.134}, "Mo1": {"Vzz_1e21_V_per_m2": 7.61, "asymmetry": 0.67, "isotope": "95Mo", "quadrupole_coupling_size_MHz": 4.05, "highest_NQR_line_MHz": 1.13}, "Mo2": {"Vzz_1e21_V_per_m2": -5.34, "asymmetry": 0.79, "isotope": "95Mo", "quadrupole_coupling_size_MHz": 2.84, "highest_NQR_line_MHz": 0.778}, "Mo3": {"Vzz_1e21_V_per_m2": 9.6, "asymmetry": 0.5, "isotope": "95Mo", "quadrupole_coupling_size_MHz": 5.11, "highest_NQR_line_MHz": 1.47}, "Mo4": {"Vzz_1e21_V_per_m2": 6.67, "asymmetry": 0.91, "isotope": "95Mo", "quadrupole_coupling_size_MHz": 3.55, "highest_NQR_line_MHz": 0.953}, "O1": {"Vzz_1e21_V_per_m2": 3.36, "asymmetry": 0.01, "Vzz_axis": "at 82° to its shortest bond (to Mo)", "isotope": "17O", "quadrupole_coupling_size_MHz": 2.08, "highest_NQR_line_MHz": 0.624}, "O2": {"Vzz_1e21_V_per_m2": 3.33, "asymmetry": 0.18, "Vzz_axis": "at 88° to its shortest bond (to Mo)", "isotope": "17O", "quadrupole_coupling_size_MHz": 2.06, "highest_NQR_line_MHz": 0.614}, "O3": {"Vzz_1e21_V_per_m2": 4.48, "asymmetry": 0.17, "Vzz_axis": "at 86° to its shortest bond (to Mo)", "isotope": "17O", "quadrupole_coupling_size_MHz": 2.77, "highest_NQR_line_MHz": 0.827}, "O4": {"Vzz_1e21_V_per_m2": 6.02, "asymmetry": 0.48, "Vzz_axis": "at 16° to its shortest bond (to Mo)", "isotope": "17O", "quadrupole_coupling_size_MHz": 3.72, "highest_NQR_line_MHz": 1.07}, "O5": {"Vzz_1e21_V_per_m2": 5.21, "asymmetry": 0.36, "Vzz_axis": "at 87° to its shortest bond (to Mo)", "isotope": "17O", "quadrupole_coupling_size_MHz": 3.23, "highest_NQR_line_MHz": 0.945}, "O6": {"Vzz_1e21_V_per_m2": -4.45, "asymmetry": 0.65, "Vzz_axis": "at 74° to its shortest bond (to Mo)", "isotope": "17O", "quadrupole_coupling_size_MHz": 2.75, "highest_NQR_line_MHz": 0.773}, "O7": {"Vzz_1e21_V_per_m2": 3.92, "asymmetry": 0.64, "Vzz_axis": "at 31° to its shortest bond (to Mo)", "isotope": "17O", "quadrupole_coupling_size_MHz": 2.43, "highest_NQR_line_MHz": 0.682}, "O8": {"Vzz_1e21_V_per_m2": 2.29, "asymmetry": 0.19, "Vzz_axis": "at 88° to its shortest bond (to Mo)", "isotope": "17O", "quadrupole_coupling_size_MHz": 1.42, "highest_NQR_line_MHz": 0.422}, "O9": {"Vzz_1e21_V_per_m2": 4.43, "asymmetry": 0.39, "Vzz_axis": "at 14° to its shortest bond (to Mo)", "isotope": "17O", "quadrupole_coupling_size_MHz": 2.74, "highest_NQR_line_MHz": 0.801}, "O10": {"Vzz_1e21_V_per_m2": 3.13, "asymmetry": 0.11, "Vzz_axis": "at 90° to its shortest bond (to Mo)", "isotope": "17O", "quadrupole_coupling_size_MHz": 1.94, "highest_NQR_line_MHz": 0.579}, "O11": {"Vzz_1e21_V_per_m2": -4.78, "asymmetry": 0.74, "Vzz_axis": "at 82° to its shortest bond (to Mo)", "isotope": "17O", "quadrupole_coupling_size_MHz": 2.96, "highest_NQR_line_MHz": 0.817}, "O12": {"Vzz_1e21_V_per_m2": 3.0, "asymmetry": 0.09, "Vzz_axis": "at 87° to its shortest bond (to Mo)", "isotope": "17O", "quadrupole_coupling_size_MHz": 1.86, "highest_NQR_line_MHz": 0.557}, "O13": {"Vzz_1e21_V_per_m2": 2.95, "asymmetry": 0.46, "Vzz_axis": "at 83° to its shortest bond (to Mo)", "isotope": "17O", "quadrupole_coupling_size_MHz": 1.83, "highest_NQR_line_MHz": 0.528}}}, "structure": {"cell": {"a": 8.457, "b": 8.734, "c": 10.479, "alpha": 106.52, "beta": 103.52, "gamma": 109.4}, "sites": [["Cs", "2i", 0.0767, 0.1257, 0.3046], ["Cs", "2i", 0.3518, 0.8078, 0.5845], ["Mo", "2i", 0.1213, 0.4387, 0.7328], ["Mo", "2i", 0.1486, 0.7125, 0.0511], ["Mo", "2i", 0.4643, 0.2852, 0.965], ["Mo", "2i", 0.4963, 0.5815, 0.2866], ["O", "2i", 0.0035, 0.7818, 0.3725], ["O", "2i", 0.0129, 0.5416, 0.6567], ["O", "2i", 0.0148, 0.7781, 0.9539], ["O", "2i", 0.0183, 0.4318, 0.8859], ["O", "2i", 0.2754, 0.8971, 0.2058], ["O", "2i", 0.2987, 0.7003, 0.9316], ["O", "2i", 0.3115, 0.4921, 0.6647], ["O", "2i", 0.3498, 0.0679, 0.8534], ["O", "2i", 0.3504, 0.3963, 0.872], ["O", "2i", 0.3508, 0.4845, 0.3586], ["O", "2i", 0.3594, 0.6173, 0.138], ["O", "2i", 0.3864, 0.2027, 0.5902], ["O", "2i", 0.392, 0.3068, 0.1094]], "relaxed_in": "r²SCAN", "starting_structure": "a calculated one from the Materials Project"}, "ground_state": {"method": "r²SCAN", "program": "dft", "energy_above_hull_meV_per_atom": 3, "magnetic_order": "none"}, "notes_on_the_results": {"notes": ["By Löwdin's projections, O11's p orbital along the axis of Vzz holds 1.72 electrons, and the two across it 1.61 each on average; O4's p orbital along the axis of Vzz holds 1.55 electrons, and the two across it 1.71 each on average; O5's p orbital along the axis of Vzz holds 1.48 electrons, and the two across it 1.58 each on average. These counts move charge from anions to cations, so they compare only between sites with like neighbours, and to about 0.03 electron. In our tests an imbalance of under 0.2 electron followed the gradient poorly.", "Where the asymmetry is near 1, Vzz's sign and axis say little."]}, "run_times": {"this_property": ["r²SCAN single point with electric field gradients (38 atoms, 72 k-points): 32 s on 16 vCPUs (AMD EPYC).", "r²SCAN single point (38 atoms, 72 k-points): 57 s on 16 vCPUs (AMD EPYC).", "Together these used 24 vCPU-minutes."]}}